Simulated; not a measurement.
{"formula": "Ni3Rh13", "space_group": "Amm2", "property": "magnetic ground state among collinear orders", "method": {"name": "r²SCAN", "program": "dft", "known_error": "On metals of V to Ni other than oxides and halides in our tests, it told rightly whether a magnet has a net moment or is an antiferromagnet in 82 of 96, made strong magnets' net moments 14% too large on average, and gave moments to 13 of 22 that have no magnetic order. Its competing phases and elements may have used any of our builds. Put on one zero, their energies agreed within 0.13 meV per atom in nine of ten, but about one magnetic run in fifty ended in another state."}, "notes": ["The moments are spins alone, and a site's is that within a sphere whose radius is about 0.4 of its atom's shortest bond.", "A label such as Ni1 counts that element's sites, in the structure's order.", "Plain r²SCAN's moments in the antiferromagnetic metals that we tested were about right where the measured ones are large, but 1 to 2 μB too high where those are about 2 μB or less. Plain r²SCAN also gives moments, small or large, to many metals that have no magnetic order."], "caution": "Some of these results are doubtful; see the notes after them.", "structure": {"cell": {"a": 7.501, "b": 7.512, "c": 7.536}, "sites": [["Ni", "2a", 0, 0, 0], ["Ni", "4c", 0.2487, 0, 0.2454], ["Rh", "2a", 0, 0, 0.4961], ["Rh", "2b", 0.5, 0, -0.001], ["Rh", "2b", 0.5, 0, 0.4947], ["Rh", "4c", 0.2484, 0, 0.7487], ["Rh", "4d", 0, 0.2465, 0.2468], ["Rh", "4e", 0.5, 0.2481, 0.2474], ["Rh", "8f", 0.2487, 0.249, 0.9973]], "relaxed_in": "r²SCAN", "starting_structure": "a calculated one from the Alexandria database"}, "values": {"magnetic_order": "antiferromagnetic", "kind_of_order_is_decided_in_this_method": true, "net_moment_μB_per_formula_unit": 0.0, "site_moments_μB": {"Ni1": [0.96, -0.96], "Ni2": [0.91, -0.91], "Rh1": [0.34, -0.34], "Rh4": [0.23, -0.23], "Rh5": [0.5, -0.5], "Rh7": [0.36, -0.36]}, "list_of_orders": [{"order": "the ground state's order (spins opposed in none of the Ni1–Ni2 pairs at 2.62 Å, none of the Rh7–Rh7 pairs at 3.73 Å, 1/4 at 3.77 Å, all of the Ni2–Ni2 pairs at 3.78 Å and none of the Ni1–Ni2 pairs at 4.61 Å)", "energy_meV_per_magnetic_atom": -1.5}, {"order": "parallel spins", "energy_meV_per_magnetic_atom": 0}, {"order": "spins opposed in all of the Ni1–Ni2 pairs at 2.62 Å, none of the Ni2–Ni2 pairs at 3.78 Å and none of the Ni1–Ni2 pairs at 4.61 Å (no moment on Rh)", "energy_meV_per_magnetic_atom": 21}]}, "ground_state": {"method": "r²SCAN", "program": "dft", "energy_above_hull_meV_per_atom": 33}, "notes_on_the_results": {"notes": ["By their coarse meshes of k-points, the list's energies can be several meV off.", "Spins are parallel out to 3.73 Å, and opposed in all of the Ni2–Ni2 pairs at 3.77 Å and in none of the Rh5–Rh5 pairs at 3.81 Å. That leaves out the Rh atoms with smaller moments. The spins form (100) layers 1.9 to 3.8 Å apart, three up and three down.", "This is the lowest state found from 24 collinear starts. The list's distances and energies, per magnetic atom, are from rougher runs with fewer k-points, on the structure relaxed from parallel spins. With the two compared states relaxed and with the full k-points, this state lies 4.2 meV per magnetic atom below parallel spins. The list leaves out further states, from +22 up. The atoms that count as magnetic here are all of the Ni and 15% of the Rh."]}}